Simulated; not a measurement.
{"property": "core-level binding energies and their shifts (XPS)", "surface": "α-cristobalite SiO₂(101) with 4.9 single silanols per nm²", "species": "SnCl4 (tin tetrachloride), adsorbed whole. Its Sn is bonded to 1 O of the surface. It accepts 1 hydrogen bond.", "structure_from": "r²SCAN+rVV10 in our DFT code relaxed it, after a search with a learned potential. It's the lowest structure found in which the adsorbate stays whole, and its reactions, which may lead lower, weren't searched for. In that functional it lies at -0.65 eV from the clean slab and the free adsorbate.", "series": ["Core levels after adsorption of compounds of Sn on α-cristobalite SiO₂(101) with 4.9 single silanols per nm², changing the ligands", "Core levels after adsorption of the compounds MCl4 on α-cristobalite SiO₂(101) with 4.9 single silanols per nm², changing the central atom M", "Core levels after adsorption of SnCl4 on hydroxylated crystalline oxides, changing the oxide", "Core levels after adsorption of SnCl4 on hydroxylated SiO₂, changing its form and face", "Core levels after adsorption of SnCl4 on the metals, nitrides and oxides that meet in selective deposition, changing the surface"], "slab": "The slab was cut from the bulk crystal, with two sheets of tetrahedra. Its lowest layers are held at the bulk's places, and their cut bonds are capped with H. Its top was annealed with the learned potential PET-MAD-S 1.6, and r²SCAN+rVV10 then chose among several forms. Here its cell has 64 O, 32 Si, 16 H, Sn and 4 Cl in all, on 1.63 nm², which makes 0.61 of the added species per nm².", "definition": "A binding energy is the energy that takes one electron out of that atom's core shell, with the other electrons relaxed and the nuclei held, as in the main line of an X-ray photoelectron spectrum (XPS). It counts from the clean face's vacuum level, with the substrate's own lines held where they are on the clean face, as spectra are aligned in practice. A measured spectrum counts from the sample's Fermi level, and so lies several eV lower, so it's the distances between the lines here, the substrate's included, that compare with one. A shift is this line less the other, so that a positive one is a higher binding energy. Its initial-state part is the change in the depth of the shell's Kohn–Sham level without a hole, and its final-state part is the rest, which is negative where the hole is better screened. Satellites, multiplets and vibrations are left out.", "method": "Plane-wave PAW DFT in VASP 6.6.1, in r²SCAN, HSE06 and PBEsol, all on that one structure, with a cutoff of 450 eV, real-space projectors, Gaussian smearing of 0.05 eV, the Γ point, and the Coulomb kernel cut off across the vacuum. The PAW files are O, Si_GW, H, Sn_d and Cl_GW. Each energy is the difference of two self-consistent total energies, with and without the hole (ΔSCF). The hole is spherical and has no spin, and the rest of the core is frozen. The runs have no spin. The electron leaves the slab. Our own classical correction turns the thin slab, with a hole in every cell, into a thick solid with one hole. It treats the hole as a charge in a layered dielectric (after Komsa and Pasquarello, Phys. Rev. Lett. 110, 095505, 2013), whose permittivity is the slab's own answer to a field in r²SCAN. With a hole the bands' fillings are held, with few or no empty bands, so VASP's warnings of too few bands and of their order are expected. The energy is minimised until a step gains under 3 meV, or for at most 16 steps (twice, if those still gain over 30), in PBEsol from the ground state's orbitals, and then in each other functional from the last one's. That aims at the state which grows out of the ground state, though where the hole pulls an empty level down, electrons can drift into it. Charges are Bader's, from critic2, and count the hole's own. They're only a rough guide to a shift, since a hole makes its atom's basin swell, and the border between two atoms of one element moves easily. So a species' gain of Bader electrons overstates what the hole draws from the slab, most of all where its atom is bonded to the surface. A bond here is a distance within about 0.4 Å of the sum of two covalent radii.", "scale": "The calculation gives only differences, so each functional is made to match one measured line of each element, which no shift depends on: Sn 3d5/2 at 484.9 eV from the Fermi level in white tin (as given by the X-Ray Data Booklet), with HSE06 made to match r²SCAN on SnMe4 gas instead; Cl 2p3/2 at 207.39 eV in HCl gas (as given by Beach, 1985); O 1s at 539.9 eV in H2O gas (as given by Ozaki et al., 2016); Si 2p3/2 at 107.1 eV in SiH4 gas (our estimate from the 107.3 eV that Ozaki et al., 2016 give for Si 2p, which we take for the doublet's centre). ", "known_errors": "Our lab check was on OH, water and small molecules on oxides, half of them on TiO₂. r²SCAN missed 14 measured shifts between two lines of one element in one sample by 0.30 eV on average, or 11% of their mean size (HSE06 by 0.31 eV and PBEsol by 0.29 eV), and by 1.1 at most, and had the right sign in 14 of the 14 of 0.2 eV or more. It missed 4 distances between lines of unlike elements by 0.34 eV on average, or 0.16% (HSE06 by 0.26 eV and PBEsol by 0.53 eV), and by 0.5 at most. That met our own marks. It had no case like this one, with such a species on this sort of substrate, so these values' errors may be larger. The scale of Sn is set in a metallic crystal, and carries over to other materials less well. On such scales r²SCAN's binding energies of gases were off from measurements by -0.1 to +0.1 eV for Sn, -1.2 to -0.3 eV for Ti, -1.1 to -0.3 eV for Cr, +0.3 to +0.4 eV for Fe and +0.2 to +0.9 eV for Co (at most 0.3%), and no other element was tested. A distance between such a line and another element's has that error too, and shifts between like compounds should be surer. On the molecules by which we chose the PAW files, r²SCAN's shifts differed on average from those of all-electron PySCF, whose whole core relaxes, by 0.03 eV for Sn (1%; 5 molecules; 0.17 eV in the final-state part alone), 0.09 eV for Cl (3%; 7 molecules; 0.03 eV in the final-state part alone), 0.03 eV for O (2%; 8 molecules; 0.05 eV in the final-state part alone) and 0.18 eV for Si (7%; 6 molecules; 0.11 eV in the final-state part alone). In tests on a few insulators and semiconductors, a line moved by 0.03 eV on average and 0.16 at most with the holes twice as far apart, at the same coverage (21 holes, in PBEsol); by 0.03 eV on average and 0.10 at most with a thicker slab (9 holes, in PBEsol); by 0.01 eV on average and 0.08 at most with a finer k-mesh (15 holes, in PBEsol); by 0.03 eV on average and 0.13 at most with a cutoff of 600 eV and exact projectors (9 holes, in r²SCAN). Between our thin slabs of one compound, the distance of the substrate's own lines from each other varies by up to about 0.4 eV (0.7 in SrTiO₃). No shift of a surface species from a free molecule was checked against measurements, and such a one also has the error of the face's vacuum level. The lines are for this coverage, and include the field of the species in the other cells. In three PBEsol tests outside metals, a quarter of the coverage moved a line by 0.14 to 0.37 eV, or 14 to 27% of the species' change to the vacuum level. A line also depends on its structure: bonds 0.02 Å shorter moved one molecule's Hf 4f by 0.22 eV.", "substrate": {"about": "Its own lines are of a hole on one atom near the clean slab's middle, which is only 4 Å under its outermost atoms, moved by their initial-state shifts to the mean of that element's atoms there.", "binding_energy_eV": {"Si 2p3/2": {"r²SCAN": 108.64, "HSE06": 108.69, "PBEsol": 108.4}, "O 1s": {"r²SCAN": 537.97, "HSE06": 537.95, "PBEsol": 537.94}}, "electronic_permittivity_in_the_slab's_middle_in_r²SCAN": 2.2, "change_of_the_vacuum_level_from_the_clean_face's_in_r²SCAN_eV": 0.44}, "lines": [{"line": "Sn 3d5/2", "atom": "Sn1", "which_is": "Sn in SnCl4, bonded to 4 Cl, and to O of the surface", "atoms_like_it_with_itself": 1, "bond_lengths_ang": {"Cl": [2.31, 2.33, 2.33, 2.34], "surface O": [2.36]}, "height_over_the_clean_face's_outermost_heavy_atom_ang": 2.3, "binding_energy_eV": {"r²SCAN": 493.95, "HSE06": 494.03, "PBEsol": 493.63}, "shifts": [{"from": "free SnCl4's Sn bonded to 4 Cl", "eV": {"r²SCAN": -1.04, "HSE06": -1.03, "PBEsol": -1.09}, "initial-state_part_in_r²SCAN_eV": -0.38, "final-state_part_in_r²SCAN_eV": -0.66}], "in_r²SCAN": {"bader_charge_without_and_with_the_hole_e": [2.1, 2.28], "species'_gain_of_bader_electrons_with_the_hole": 0.11, "correction_for_the_hole's_images_already_included_eV": 2.31}}, {"line": "Cl 2p3/2", "atom": "Cl2", "which_is": "Cl in SnCl4, bonded to Sn", "atoms_like_it_with_itself": 1, "bond_lengths_ang": {"Sn": [2.33]}, "height_over_the_clean_face's_outermost_heavy_atom_ang": 4.5, "binding_energy_eV": {"r²SCAN": 204.71, "HSE06": 204.71, "PBEsol": 204.71}, "shifts": [{"from": "free SnCl4's Cl bonded to Sn", "eV": {"r²SCAN": -1.57, "HSE06": -1.58, "PBEsol": -1.55}, "initial-state_part_in_r²SCAN_eV": -1.0, "final-state_part_in_r²SCAN_eV": -0.57}], "in_r²SCAN": {"bader_charge_without_and_with_the_hole_e": [-0.54, 0.13], "species'_gain_of_bader_electrons_with_the_hole": 0.06, "correction_for_the_hole's_images_already_included_eV": 2.42}}, {"line": "Cl 2p3/2", "atom": "Cl3", "which_is": "Cl in SnCl4, bonded to Sn", "atoms_like_it_with_itself": 3, "bond_lengths_ang": {"Sn": [2.33]}, "height_over_the_clean_face's_outermost_heavy_atom_ang": 1.4, "binding_energy_eV": {"r²SCAN": 205.22, "HSE06": 205.23, "PBEsol": 205.17}, "shifts": [{"from": "free SnCl4's Cl bonded to Sn", "eV": {"r²SCAN": -1.06, "HSE06": -1.06, "PBEsol": -1.09}, "initial-state_part_in_r²SCAN_eV": -0.32, "final-state_part_in_r²SCAN_eV": -0.74}], "in_r²SCAN": {"bader_charge_without_and_with_the_hole_e": [-0.54, 0.11], "species'_gain_of_bader_electrons_with_the_hole": 0.09, "range_of_the_like_atoms'_initial-state_shifts_from_this_one_eV": [-0.2, 0.01], "correction_for_the_hole's_images_already_included_eV": 2.26}}, {"line": "O 1s", "atom": "O4", "which_is": "surface O bonded to H and Si, and to Sn of the species", "atoms_like_it_with_itself": 1, "bond_lengths_ang": {"H": [0.98], "Si": [1.66], "species Sn": [2.36]}, "hydrogen_bonds": ["donated to O, 2.13 Å from the H"], "height_over_the_clean_face's_outermost_heavy_atom_ang": 0.0, "binding_energy_eV": {"r²SCAN": 539.0, "HSE06": 538.98, "PBEsol": 538.88}, "shifts": [{"from": "the substrate's own line", "eV": {"r²SCAN": 1.02, "HSE06": 1.03, "PBEsol": 0.94}, "initial-state_part_in_r²SCAN_eV": 1.06, "final-state_part_in_r²SCAN_eV": -0.04}], "in_r²SCAN": {"bader_charge_without_and_with_the_hole_e": [-1.53, null], "correction_for_the_hole's_images_already_included_eV": 2.12}}], "agreement_of_the_functionals": {"shifts_whose_sign_they_agree_on": 4, "shifts_whose_sign_they_disagree_on": 0, "their_mean_span": "0.05 eV, or 4% of the shifts' mean size"}, "clean_face's_top_atoms'_binding_energies_in_r²SCAN_eV": ["O bonded to H and Si, 0.3 Å deep: 538.52", "O bonded to 2 Si, 1.3 Å deep: 538.13", "O bonded to 2 Si, 1.9 Å deep: 538.04", "O bonded to 2 Si, 2.9 Å deep: 537.98"], "structure": {"about": "In Å, with z along the outward normal. The atoms with lines are numbered, and the rest of the species and the slab's nearest atoms follow.", "cell_ang": [[12.857, 0.0, 0.0], [-2.052, 12.692, 0.0], [0.0, 0.0, 23.0]], "atoms": ["Sn1 0.00 0.00 0.00", "Cl2 -0.19 0.54 2.26", "Cl3 -0.58 2.07 -0.89", "O4 0.11 -0.52 -2.30", "Cl 2.19 -0.74 -0.09", "Cl -1.61 -1.70 -0.10", "H 0.15 -1.49 -2.40", "Si 0.32 0.33 -3.71", "H -3.03 -1.03 -1.85", "O 0.50 -0.80 -4.85", "O -1.02 1.17 -4.02", "O 1.58 1.32 -3.59", "H -3.11 2.33 -1.77", "O 0.42 -3.59 -2.65", "O -3.43 -0.55 -2.59", "H 1.30 -3.66 -2.23", "O 2.69 -1.97 -4.03", "Si 1.55 -1.99 -5.17", "O -3.76 2.91 -2.18"]}, "run_times": ["the ground state of a slab in VASP, in PBEsol and then r²SCAN and then HSE06, with its answer to a field (117 atoms): 1,207 s on 16 vCPUs (Intel Xeon).", "a core hole of a slab in VASP, in PBEsol and then r²SCAN and then HSE06, 4 runs (117 atoms): 722 to 1,008 s each on 16 vCPUs (AMD EPYC)."]}